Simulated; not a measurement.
{"film": "amorphous Ga–Zn oxide (Ga:Zn = 5:1)", "defect": "one added H", "method": "Plane-wave PAW DFT in VASP 6.6.1, with the potentials In_d, Ga_d_GW, Zn, O and H, at 450 eV, in a periodic amorphous cell of about 72 metal atoms, made self-consistent at the one k-point (¼, ¼, ¼). Each run begins with a rough one in PBEsol, which in a charged cell gives a BRMIX warning, as it starts from neutral atoms. Every run is a single point at a structure that r²SCAN relaxed in our DFT code, in a cell that a learned potential had quenched. A defect's structure is a minimum from a search about one site. It needn't be the lowest there, nor its charge the stable one. The cell has one defect for about 100 O, and a uniform background cancels any charge. Its O are matched to the perfect film's by the least movement, which also names any vacant site, and a distance from the defect is from the nearest of that site and its H. r²SCAN and LAK are meta-GGAs, and HSE06 is a screened hybrid. A quadrupole coupling, as NMR sees it, is C_Q = eQV_zz/h, where V_zz is the largest principal value in size of the electric field gradient at the nucleus, with the atoms at rest and no spin. η is that tensor's asymmetry, from 0 to 1, and near 1 the sign of C_Q means little. Q is 2.85783 for ²H, −25.58 for ¹⁷O, 772 for ¹¹⁵In, 107 for ⁷¹Ga and 122 for ⁶⁷Zn, in mb (Pyykkö, Mol. Phys. 116, 1328, 2018), the last good to 8%. The cores are frozen, so their polarisation is left out. The atoms described are any H, any hydroxyl's O, the nearest metal to any H on metal and, where electrons are trapped, the nearby metal or pair of metals whose spheres gain most s electrons in r²SCAN. Beside an H, those must also match the metals that hold the electrons in our DFT code. If that leaves no O or no metal, the most changed one is added, which is that within 4 Å whose 1s level the defect moves most, up or down. In, Ga and Zn count as bonded to O within 2.65, 2.35 and 2.5 Å, and to H within 2.45, 2.2 and 2.25, and H to O within 1.3.", "film's_making": "The film is modelled by 8 cubic, periodic and stoichiometric cells of 174 atoms, with no surface and no hydrogen of their own. A learned potential cooled each from a melt, at 10 K/ps from 1,900 to 700 K, at no pressure. r²SCAN relaxed the cells to zero pressure, though a cube keeps a shear stress of about 1 GPa, and aged them: it put a vacancy (neutral, and +2) or a proton at each O, or a hydride beside each metal atom, relaxed, undid that and relaxed again, and kept any form that was over 0.04 eV lower with no O–O or metal–metal bond. A wider search can still find lower ones. A sputtered or ALD film isn't made so, and its structure may differ.", "known_errors": "Against PySCF's r²SCAN with all electrons in 11 small molecules, the gradients at In, Ga and Zn were on average 10 to 12% too small with the usual potentials, and 2 to 4% with semicore ones, which free the next s and p shells. With either they were about 4% too small at O, and 3% too large at H. In four cells of amorphous InGaZnO₄, semicore potentials raised In's by 10%, Ga's by 9% and Zn's by 4%. No value here is corrected for that. In five defects' cells with the usual potentials, a cutoff of 600 eV or four k-points moved an element's in r²SCAN by under 1% on average. No larger cell was tried, and no second code has repeated a film.", "lab_check": "Against seven measured couplings of Zn, Ga and O in crystalline oxides and hydroxides, r²SCAN's median miss was 20%, which misses our bar of 15%, LAK's 20% and HSE06's 18%. r²SCAN's were 20 to 26% too small at three Ga, 43% at the one Zn, and up to 17% too large at three O. With semicore potentials, which we tried afterwards, its median miss was 18%. We found none at In or H, or in a film.", "series": "Quadrupole couplings: added H atoms in amorphous Ga–Zn oxide (Ga:Zn = 5:1)", "cell": {"name": "cell 3, site 145", "atoms_with_no_defect": "Ga60 Zn12 O102", "side_Å": 12.83, "film's_density_g/cm³": 5.2}, "charge": "−1", "hydrogen_is": "a hydroxyl", "atoms_within_4_Å_of_the_defect_or_described_below,_by_their_numbers_in_this_cell,_xyz_in_Å": "H 174: 0.00 0.00 0.00; O 94: -0.13 -0.96 -0.07; O 95: 0.90 1.60 1.12; O 122: -1.56 0.50 -1.65; Ga 59: -0.89 -1.60 1.54; Ga 35: -1.18 -1.41 -1.67; Zn 71: -1.45 2.22 -0.74; O 145: 0.32 -0.66 2.69; Ga 10: 1.91 0.21 2.17; Ga 22: 1.64 2.51 -0.35; O 114: 2.81 -0.97 0.96; O 166: 0.25 2.74 -1.53; O 105: 2.82 1.17 -0.98; O 152: 0.14 -2.82 -1.84; O 135: -1.96 2.51 1.13; Ga 36: -0.21 2.70 2.18; O 153: -0.08 -3.37 1.25; O 167: -2.81 -2.22 -1.26; Ga 23: -1.35 0.79 -3.46; Ga 1: 0.65 -3.90 -0.37; Zn 63: -3.08 -1.05 2.51", "about_this_form": ["Its H is bonded as at charge +1, and metals nearby trap the two further electrons. Except in Ga-rich films with no In, such forms nearly always lie over their site's form at +1 in HSE06, even with the Fermi level at the conduction edge.", "The film doesn't go back once this defect is undone, so its changes include a lasting rearrangement."], "nuclei": [{"nucleus": "²H of atom 174", "is": "a hydroxyl's H", "neighbours_(and_how_many_O_each_metal_has)": "nearest O at 0.968 and 2.15 Å; its O has Ga at 1.90 Å (3 O), Ga at 1.97 Å (5 O)", "C_Q_MHz": {"r²SCAN": 0.287, "LAK": 0.287, "HSE06": 0.289}, "η": {"r²SCAN": 0.05, "LAK": 0.05, "HSE06": 0.05}}, {"nucleus": "¹⁷O of atom 94", "is": "a hydroxyl's O", "neighbours_(and_how_many_O_each_metal_has)": "Ga at 1.90 Å (3 O), Ga at 1.97 Å (5 O); H at 0.968 Å", "from_the_defect_Å": 0.97, "in_the_perfect_film": "Ga at 1.80 Å (4 O), Ga at 1.86 Å (4 O), Zn at 1.99 Å (4 O)", "moved_from_there_Å": 0.62, "in_the_perfect_film_in_r²SCAN": {"C_Q_MHz": 4.97, "η": 0.61}, "C_Q_MHz": {"r²SCAN": -6.51, "LAK": -6.7, "HSE06": -6.57}, "η": {"r²SCAN": 0.76, "LAK": 0.69, "HSE06": 0.79}}, {"nucleus": "⁷¹Ga of atom 59", "is": "a metal with a share of the trapped electrons", "neighbours": "O at 1.90, 1.91 and 1.97 Å; nearest metal Zn at 2.46 Å", "from_the_defect_Å": 2.39, "in_the_perfect_film": "O at 1.80, 1.82, 1.85 and 1.90 Å; nearest metal Ga at 2.72 Å", "moved_from_there_Å": 1.17, "s_electrons_gained_in_r²SCAN": 0.17, "in_the_perfect_film_in_r²SCAN": {"C_Q_MHz": 17.7, "η": 0.61}, "C_Q_MHz": {"r²SCAN": -30.3, "LAK": -31.8, "HSE06": -31.8}, "η": {"r²SCAN": 0.32, "LAK": 0.31, "HSE06": 0.32}}, {"nucleus": "⁶⁷Zn of atom 63", "is": "a metal with a share of the trapped electrons", "neighbours": "O at 1.95, 2.05 and 2.06 Å; nearest metal Ga at 2.46 Å", "from_the_defect_Å": 4.11, "in_the_perfect_film": "O at 1.92, 2.01, 2.09, 2.20 and 2.22 Å; nearest metal Ga at 2.92 Å", "moved_from_there_Å": 1.21, "s_electrons_gained_in_r²SCAN": 0.07, "in_the_perfect_film_in_r²SCAN": {"C_Q_MHz": -19.7, "η": 0.44}, "C_Q_MHz": {"r²SCAN": -18.7, "LAK": 19.2, "HSE06": 19.7}, "η": {"r²SCAN": 0.98, "LAK": 0.92, "HSE06": 0.94}}], "other_atoms_within_4_Å": {"columns": "the atom (and its neighbours), its distance from the defect in Å, C_Q in MHz in the perfect film in r²SCAN, the same here in r²SCAN, LAK and HSE06, and η here in r²SCAN", "rows": ["O 95 (Ga3) 2.15 4.54 4.99 4.68 5.18 0.14", "O 122 (Ga2Zn) 2.32 -3.24 4.55 4.28 4.71 0.10", "Ga 35 (5 O, was 4 O) 2.49 20.3 10.9 10.8 11.0 0.34", "Zn 71 (4 O) 2.75 -13.5 -14.3 -14.4 -14.7 0.95", "O 145 (Ga3) 2.79 6.07 5.37 5.02 5.56 0.36", "Ga 10 (5 O) 2.90 13.8 22.9 23.1 23.6 0.65", "Ga 22 (4 O) 3.02 20.2 15.0 15.0 15.5 0.68", "O 114 (Ga3) 3.12 5.22 6.13 5.76 6.29 0.57", "O 166 (Ga2Zn) 3.14 4.74 5.44 5.07 5.62 0.49", "O 105 (Ga3) 3.21 5.70 6.05 5.66 6.24 0.10", "O 152 (Ga2Zn) 3.37 5.83 5.82 5.53 5.91 0.45", "O 135 (Ga2Zn2) 3.38 -3.43 3.20 3.04 3.28 0.95", "Ga 36 (5 O) 3.47 18.0 7.1 7.1 7.2 0.07", "O 153 (Ga3) 3.59 6.49 5.66 5.31 5.84 0.64", "O 167 (Ga2Zn) 3.79 5.71 5.86 5.49 6.04 0.60", "Ga 23 (5 O) 3.79 24.6 18.6 18.7 19.1 0.77", "Ga 1 (4 O) 3.97 -16.6 -8.1 -8.0 -8.4 0.97"]}, "run_times": ["r²SCAN ground state, with core levels and field gradients, in VASP, 2 runs (174 to 175 atoms): 482 to 633 s each on 16 vCPUs (Intel Xeon).", "LAK ground state, with core levels and field gradients, in VASP (175 atoms): 649 s on 16 vCPUs (Intel Xeon).", "HSE06 ground state, with core levels and field gradients, in VASP (175 atoms): 3,453 s on 16 vCPUs (Intel Xeon)."]}